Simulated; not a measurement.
{"property": "capture of carriers at a defect's level", "host": "α-Al₂O₃", "formula": "Al2O3", "space_group": "R-3c", "defect": "C on a site of Al next to Ga on a site of Al", "symbol": "C_Al–Ga_Al", "level": "(-2/-3)", "series": ["Capture at the levels of C_Al–Ga_Al in α-Al₂O₃", "Capture at the (-2/-3) level of C_Al in α-Al₂O₃, alone and with a neighbouring defect", "Capture at the (-2/-3) level of Ga_Al in α-Al₂O₃, alone and with a neighbouring defect"], "method": "Every value is calculated by DFT, and not measured, in our plane-wave PAW DFT code. Each is under its method's name: the screened hybrid HSE06; DD-r²SCAN, which is r²SCAN with a share of 1/ε∞ = 0.322 of unscreened exact exchange; the middle-range hybrid HISS; or plain r²SCAN, whose gap is too narrow. The cell has 190 sites, on r²SCAN's lattice, with one mean-value k-point and smooth cutoffs centred on 510 eV (HSE06 and HISS) and 540 eV (DD-r²SCAN and r²SCAN). Each charge's start came from a search of many sites, shapes and spins in r²SCAN and HSE06, on an earlier build. HSE06 relaxed those starts. To find two states that a downhill path joins, one charge's structure is then given the other charge and relaxed. Each method relaxed both states at those spins, and followed each along the line through the minima, with closed shells kept unpolarised. Lower electronic states were searched for at both minima's structures, and not at the other points. The points take a looser SCF tolerance than the default, which moved a test's energy by under 0.2 meV. Where the carrier leaves its orbital on the defect, the difference of the two curves is extended as a straight line. Levels have Kumagai and Oba's correction (Phys. Rev. B 89, 195205), and count from that method's own band edges. The ions beyond the cell are added, as a second vibration that a point charge displaces, to the relaxation energies, Huang–Rhys factors, light, barriers and cross-sections. Cross-sections follow Alkauskas, Yan and Van de Walle (Phys. Rev. B 90, 075202), on each method's anharmonic curves. All take HSE06's electron–phonon coupling with the bands within 26 meV of the edge, uncorrected for the cell's charge, and a point charge's Sommerfeld factor at HSE06's harmonic mean mass. That analysis is by our own code. There is no spin–orbit coupling, dispersion term, vibrational entropy or narrowing of the gap by vibrations.", "lab_check": {"result": "This kind missed most of the marks that were set before it was compared with measurements. Only its levels passed. The figures are HSE06's, mostly for Si, Ge and GaN, and no gate oxide or silicon nitride was checked.", "levels": "Passed in HSE06 and DD-r²SCAN, and missed in the other two. 55 of 57 were found, and missed by 0.13 eV on average (10% of the gap), and by up to 0.67. DD-r²SCAN's missed by 0.13, HISS's by 0.18 and r²SCAN's by 0.28. Differences within a host missed by 0.14 eV, which is 90% of their mean size, though those over 0.2 eV had the right sign in 93% of pairs. The only three in oxides (Ga₂O₃ and ZnO) were all about 0.4 eV too shallow (34 to 71% of their depth). HSE06's gaps of GaN and AlN are 8% too narrow, and the other hybrids' 5 to 16% too wide. Oxides' gaps may be further off.", "relaxation_energies": "Missed. 20 were too large by 0.17 eV on average (53% of the measured mean), as an offset and not a factor, and the other hybrids' were larger still. In GaN about 0.07 eV of that comes from how the measured ones are defined. Changes within a host were good to 28%, and those over 0.1 eV had the right sign in 96% of pairs. Ten phonon energies were 37% too low, largely as they leave out the ions beyond the cell.", "light": "Missed. All 16 energies were too low, by 0.45 eV on average (17%; DD-r²SCAN's missed by 12% and HISS's by 11%) and by up to 1.3 in ZnO, though changes over 0.2 eV within a host all had the right sign. Ten widths in GaN were within 11% on average, but their order was unreliable.", "cross_sections": "Missed badly. 30 of 44 got a value. The 16 that release under three times their relaxation energy were off by a median factor of 10, and by up to 10⁵. The other 14 were off by a median factor of about 6,000, and by up to 10¹⁰ or more, nearly all too low, as were all 7 at attractive centres.", "barriers": "Missed. The cross-sections' own had a value for only 11, which missed by 0.02 eV on average, or as much as their size. Of the 16 classical barriers on the curves, 8 were under 0.1 eV, and the rest were 0.12 to 2.3 eV. So a high barrier or a small cross-section here doesn't show that the real capture is slow."}, "known_error": "A random sample, of 69 levels of 25 defects, was repeated in HSE06 in a cell about twice as large, at one k-point. In gaps over 2 eV the levels moved by 0.3% of the gap on average, the relaxation energies by 1.5% of their mean and the barriers by 5% of theirs. In narrower gaps those were 1.3%, 7% and 27%, the last mostly in a few cases. Cross-sections typically moved under twofold, but at worst by over 10⁵ (in Ge). By the later, fuller set of those repeats, about one in nine distances between the minima, and one in seven Huang–Rhys factors, moved by 10% or more. Searching 26 crossings in all coordinates changed their barriers by about 20% of their mean, and lowered 5 by over 0.1 eV. In a small cell, VASP's HSE06 repeated 172 sums of the two relaxation energies to 0.3% of their mean in the wider gaps, and to 0.5% in the narrower. In one more it ended in another electronic state, and was 55% higher. A barrier that rests on an extended curve is rough. Searching 61 defects again, with three times the random moves, found a lower state at 7 of their 183 stable charges (4%).", "definitions": "Q is the mass-weighted distance along the straight line from the higher charge's minimum (x = 0) to the lower's (x = 1). A charge's relaxation energy is its energy at the other's structure above its own minimum. Its phonon energy is from the cell's curvature along Q about that minimum, and its Huang–Rhys factor counts the phonons in its relaxation. A barrier on the curves is the least classical energy at which the two states meet, with the carrier at its band's edge. Tunnelling or a crossing off the line can make a real activation energy far lower, and a repulsive centre's field adds to it. Marcus's is (released − λ)²/4λ, for the mean relaxation energy λ, where the two are within twofold. A capture is inverted if it releases more than the final charge's relaxation energy. Light's energies are vertical ones, between the level and that band's edge. They're given where they lie in the gap and both charges keep the carrier on the defect, and don't show that it glows. A width is at half height, for a Gaussian. It takes one vibration along the line for all those in the cell, and so is narrower than they would give wherever soft and stiff ones both take part. A cross-section is for direct capture by many phonons alone, into one final structure, and is the coefficient over √(3kT/m), with the density-of-states mass. It leaves out capture through excited or hydrogen-like states, other vibrations, Auger capture and light, so a real one can be far larger. The carrier is taken to be in its band, though many oxides trap holes by themselves. A host's atom between the sites, with an empty site beside it, has sometimes just swung aside by about 1 Å, with its bonds whole. A small v is a vacancy.", "notes_with_values_in_HSE06_unless_they_name_another_method": ["Some of these results are doubtful; see the notes after them."], "band_gap_eV": {"HSE06": 8.11, "DD-r²SCAN": 10.15, "HISS": 9.45, "r²SCAN": 7.15}, "level_above_valence_band_eV": {"HSE06": 5.81, "DD-r²SCAN": 6.88, "HISS": 6.37, "r²SCAN": 5.1}, "distance_between_the_minima_u½Å": {"HSE06": 2.22, "DD-r²SCAN": 2.37, "HISS": 2.39, "r²SCAN": 2.14}, "longest_move_of_an_atom_Å": {"HSE06": 0.37, "DD-r²SCAN": 0.4, "HISS": 0.41, "r²SCAN": 0.35}, "part_of_each_relaxation_energy_from_ions_beyond_the_cell_eV": 0.39, "states": [{"charge": -2, "net_spin_μB": 1, "structure_in_HSE06": "One O lies 0.75 Å from a 6-fold site of Al, with 1 C at 1.16 Å, 6 O at 2.32 to 2.83 Å, 4 Al at 2.38 to 2.92 Å and 1 Ga at 2.89 Å. One C lies on a 4-fold site of O, with 1 O at 1.16 Å, 1 Al at 1.94 Å and 1 Ga at 2.07 Å. One Ga lies on a 6-fold site of Al, with 5 O at 1.87 to 2.15 Å and 1 C at 2.07 Å. Only an atom's twelve nearest neighbours are counted, and others may be as near as the last.", "relaxation_energy_eV": {"HSE06": 1.46, "DD-r²SCAN": 1.56, "HISS": 1.58, "r²SCAN": 1.36}, "phonon_energy_meV": {"HSE06": 40, "DD-r²SCAN": 39, "HISS": 39, "r²SCAN": 40}, "Huang_Rhys_factor": {"HSE06": 30.0, "DD-r²SCAN": 34.0, "HISS": 34.0, "r²SCAN": 28.0}}, {"charge": -3, "net_spin_μB": 0, "structure_in_HSE06": "One C lies 0.34 Å from a 4-fold site of O, with 1 O at 1.22 Å, 1 Al at 1.87 Å and 1 Ga at 1.92 Å. One Ga lies on a 6-fold site of Al, with 5 O at 1.87 to 2.28 Å and 1 C at 1.92 Å. A 6-fold site of Al is empty, 2.06 Å from the C and 3.61 Å from the Ga. Those two atoms are 1.92 Å apart. Of the host's other atoms, these have drawn apart: Al–O from 1.86 to 2.86 Å.", "relaxation_energy_eV": {"HSE06": 1.45, "DD-r²SCAN": 1.59, "HISS": 1.61, "r²SCAN": 1.36}, "phonon_energy_meV": {"HSE06": 53, "DD-r²SCAN": 55, "HISS": 55, "r²SCAN": 52}, "Huang_Rhys_factor": {"HSE06": 23.0, "DD-r²SCAN": 25.0, "HISS": 26.0, "r²SCAN": 22.0}}], "electron_capture": {"reaction": "C_Al–Ga_Al(-2) + e⁻ → C_Al–Ga_Al(-3)", "centre": "repulsive", "energy_released_eV": {"HSE06": 2.31, "DD-r²SCAN": 3.27, "HISS": 3.07, "r²SCAN": 2.05}, "Marcus's_barrier_eV": {"HSE06": 0.13, "DD-r²SCAN": 0.45, "HISS": 0.34, "r²SCAN": 0.09}, "emitted_light_eV": {"HSE06": 0.86, "DD-r²SCAN": 1.68, "HISS": 1.46, "r²SCAN": 0.68}, "its_width_at_0_K_eV": {"HSE06": 0.65, "DD-r²SCAN": 0.66, "HISS": 0.66}, "absorbed_light_that_frees_the_carrier_eV": {"HSE06": 3.76, "DD-r²SCAN": 4.83, "HISS": 4.66, "r²SCAN": 3.41}, "doubts_on_the_cross_section": "With the coupling at C_Al–Ga_Al(-2) instead, HSE06 gives 2.9e-21 cm².", "direct_multiphonon_cross_section_at_300_K_cm²": {"HSE06": 5.5e-20, "DD-r²SCAN": 2.2e-23, "HISS": 2.9e-22, "r²SCAN": 1.6e-19}, "its_range_among_the_hybrids_in_decades": 3.4, "in_HSE06": {"coupling_eV_per_u½Å": 0.034, "coupling_taken_at": "C_Al–Ga_Al(-3)", "Sommerfeld_factor_at_300_K": 0.00023, "coefficient_at_300_K_cm³_per_s": 1e-12, "cross_section_cm²": {"150 K": 2.7e-21, "450 K": 2.9e-19}, "its_activation_energy_near_300_K_eV": 0.11}}, "hole_capture": {"reaction": "C_Al–Ga_Al(-3) + h⁺ → C_Al–Ga_Al(-2)", "centre": "attractive", "energy_released_eV": {"HSE06": 5.81, "DD-r²SCAN": 6.88, "HISS": 6.37, "r²SCAN": 5.1}, "barrier_on_the_curves_eV": {"HSE06": "over 2.5", "DD-r²SCAN": "over 2.5", "HISS": "over 2.5", "r²SCAN": "over 2.5"}, "Marcus's_barrier_eV": {"HSE06": "over 2.5", "DD-r²SCAN": "over 2.5", "HISS": "over 2.5", "r²SCAN": "over 2.5"}, "emitted_light_eV": {"HSE06": 4.35, "DD-r²SCAN": 5.32, "HISS": 4.79, "r²SCAN": 3.74}, "its_width_at_0_K_eV": {"HSE06": 0.7, "DD-r²SCAN": 0.72, "HISS": 0.72, "r²SCAN": 0.68}, "absorbed_light_that_frees_the_carrier_eV": {"HSE06": 7.25, "DD-r²SCAN": 8.47, "HISS": 7.98, "r²SCAN": 6.47}, "doubts_on_the_cross_section": "In HSE06 the capture releases over three times its relaxation energy, where one vibration gives far too little, and other routes usually take over. An attractive centre often captures much faster through its hydrogen-like states.", "direct_multiphonon_cross_section_at_300_K_cm²": {"HSE06": "under 1e-24", "DD-r²SCAN": "under 1e-24", "HISS": "under 1e-24", "r²SCAN": "under 1e-24"}, "in_HSE06": {"coupling_eV_per_u½Å": 0.022, "coupling_taken_at": "C_Al–Ga_Al(-2)", "Sommerfeld_factor_at_300_K": 46.0}}, "agreement_between_methods": {"the_level_lies": {"in the gap's upper half": "HSE06, DD-r²SCAN, HISS and r²SCAN"}, "the_lower_barrier_on_the_curves_is": {"the electron's": "HSE06, DD-r²SCAN, HISS and r²SCAN"}, "the_electron's_capture_is": {"inverted": "HSE06, DD-r²SCAN, HISS and r²SCAN"}, "the_hole's_capture_is": {"inverted": "HSE06, DD-r²SCAN, HISS and r²SCAN"}, "range_of_λ_among_the_hybrids_as_percent_of_its_mean": 10}, "atoms_in_HSE06": {"orbital_that_takes_the_carrier": "By Löwdin's projections at x = 0.5 and one k-point, which can make like atoms differ, it has 31% on C1 (mostly p), 31% on O1 (mostly p), 13% on Ga1 (mostly s) and 6% on Al1 (mostly p), and 0% on the half of the atoms that is furthest from the defect.", "bonds_and_near_distances_that_change_most_Å_from_-2_to_-3": ["Al2–O1 2.376 → 1.911", "C1–Ga1 2.074 → 1.924", "O6–Ga1 2.146 → 2.277", "O5–Ga1 2.037 → 2.136", "Al1–O3 2.031 → 2.121", "O5–Al2 2.093 → 2.173"], "columns": "atom | place at x = 0, in Å from the defect's middle | move to x = 1, in Å | moments at x = 0 and 1, in μB | Bader charges likewise", "nearest_atoms": ["C1 | 0.45 -0.29 -0.19 | -0.10 -0.10 0.13 | 0.29 0.00 | 0.31 -0.01", "Ga1 | -1.21 -0.32 1.05 | 0.04 -0.02 0.06 | 0.10 0.00 | 1.94 1.79", "O1 | 0.76 0.61 -0.86 | -0.29 -0.19 -0.12 | 0.33 0.00 | -1.08 -1.30", "O2 | -2.91 -0.38 1.82 | 0.01 0.00 0.01 | 0.00 0.00 | -1.61 -1.61", "O3 | -0.22 -1.75 1.87 | 0.00 -0.06 0.08 | 0.01 0.00 | -1.62 -1.63", "O4 | -0.44 1.27 1.82 | -0.01 0.06 0.05 | 0.03 0.00 | -1.61 -1.64", "Al1 | 1.34 -1.82 0.58 | 0.03 0.00 -0.03 | 0.07 0.00 | 2.56 2.54", "O5 | -1.95 -1.53 -0.41 | -0.04 -0.04 -0.03 | 0.03 0.00 | -1.64 -1.66", "O6 | -1.93 1.04 -0.45 | -0.05 0.05 -0.02 | 0.02 0.00 | -1.67 -1.69", "O7 | -0.45 1.08 -2.78 | -0.03 0.03 -0.12 | 0.00 0.00 | -1.69 -1.70", "O8 | 0.37 2.83 -0.31 | 0.01 -0.03 0.00 | 0.01 0.00 | -1.69 -1.70", "Al2 | -1.27 -0.15 -1.83 | 0.08 0.09 0.04 | 0.01 0.00 | 2.58 2.59", "O9 | 3.06 0.95 -0.31 | -0.05 -0.01 0.01 | 0.01 0.00 | -1.69 -1.70", "O10 | 2.00 -0.24 -2.72 | 0.02 0.00 -0.04 | 0.01 0.00 | -1.70 -1.70"]}, "curves_in_HSE06": {"columns": "x | Q in u½Å | the cell's energy in eV above its own minimum, of C_Al–Ga_Al(-2) | of C_Al–Ga_Al(-3). Brackets mark a point that the curve leaves out, as one charge's electrons are changing their state there or before it, and a dash one that wasn't obtained.", "points": ["-1.50 | -3.34 | 2.631 | 5.743", "-1.15 | -2.56 | 1.435 | 4.155", "-0.79 | -1.75 | 0.626 | 2.885", "-0.39 | -0.86 | 0.141 | 1.827", "0.00 | 0.00 | 0.000 | 1.052", "0.25 | 0.56 | 0.059 | 0.646", "0.50 | 1.11 | 0.240 | 0.319", "0.75 | 1.67 | 0.563 | 0.090", "1.00 | 2.22 | 1.060 | 0.000", "1.32 | 2.94 | 2.056 | 0.206", "1.53 | 3.41 | 3.017 | 0.646", "1.75 | 3.88 | 4.335 | 1.454", "1.94 | 4.32 | 5.990 | 2.663"]}, "host_crystal": {"primitive_cell_Å": ["-4.7596 0.0000 0.0000", "2.3798 -4.1219 0.0000", "-2.3798 1.3740 4.3321"], "supercell_matrix": [[-2, -3, -1], [0, 2, -1], [3, 0, -1]], "nearest_image_Å": 12.7, "means_over_directions_in_r²SCAN": {"optical_permittivity": 3.1, "static_permittivity": 10.1, "mean_longitudinal_optical_phonon_meV": 108}, "masses_of_one_band_and_valley_in_HSE06": {"electron": {"density_of_states": 0.38, "harmonic_mean": 0.38}, "hole": {"density_of_states": 2.1, "harmonic_mean": 0.9}}}, "notes_on_the_results": {"notes_with_values_in_HSE06_unless_they_name_another_method": ["C_Al–Ga_Al(-2) is never the lowest charge (a negative U), by at least 0.38 eV: -1 and -4 are equal at 6.01 eV from the valence band's edge.", "C_Al–Ga_Al(-3) is never the lowest charge (a negative U), by at least 0.18 eV: -1 and -4 are equal at 6.01 eV from the valence band's edge.", "In the search for starts C_Al–Ga_Al(-3) had another spin within 0.1 eV, so its spin is undecided.", "In r²SCAN the search's lowest C_Al–Ga_Al(-3) had a net spin of 2 μB, but that method's values here are at HSE06's spin."]}, "run_times": ["HSE06 relaxation and search for lower electronic states in our DFT code, 3 runs (190 atoms): 26 to 39 s each on one H100.", "HSE06 in our DFT code: both charges' relaxations, the points of both curves, and the searches for lower electronic states (190 atoms): 178 s on one H100.", "HSE06 relaxation of the perfect supercell, and band edges in the primitive cell, in our DFT code (190 atoms): 22 s on one H200.", "HSE06 electron–phonon couplings with the band edges in our DFT code (190 atoms): 107 s on one H100.", "DD-r²SCAN in our DFT code: both charges' relaxations, the points of both curves, and the searches for lower electronic states (190 atoms): 331 s on one H100.", "DD-r²SCAN relaxation of the perfect supercell, and band edges in the primitive cell, in our DFT code (190 atoms): 14 s on one H200.", "HISS in our DFT code: both charges' relaxations, the points of both curves, and the searches for lower electronic states (190 atoms): 259 s on one H100.", "HISS relaxation of the perfect supercell, and band edges in the primitive cell, in our DFT code (190 atoms): 28 s on one H200.", "r²SCAN in our DFT code: both charges' relaxations, the points of both curves, and the searches for lower electronic states (190 atoms): 1,017 s on 32 vCPUs (AMD EPYC 9755).", "r²SCAN relaxation of the perfect supercell, and band edges in the primitive cell, in our DFT code (190 atoms): 12 s on 32 vCPUs (AMD EPYC)."]}